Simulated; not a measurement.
{"material": "amorphous Al₀.₈Sc₀.₂O₁.₅ on monolayer WSe₂", "family": "amorphous insulators on monolayer channels", "design": {"channel": "WSe2", "host": "Al", "guest": "Sc", "share": 0.2, "nitrogen": 0}, "what": "one cell of amorphous Al₀.₈Sc₀.₂O₁.₅", "formula": "Al40Sc10O75", "method": "Quenched from the melt with the learned potential PET-MAD, which also gave the vibrations, and relaxed with its cell in r²SCAN (our DFT code). The gap with vibrations is from one snapshot, so its difference from the gap at rest is noisy. A gap is at Γ. It passes over one filled level for every 20 anions, and up to as many empty ones that are spread over fewer than ten atoms. The number of empty levels that are passed over is 2 in r²SCAN, 0 in HSE06, and in dielectric-dependent PBE0 0 at rest and 0 in the snapshot. So those four gaps may not all end on the same level. With no empty level passed over in each, and the same filled ones, the gaps would be 4.55, 5.71, 7.22 and 7.04 eV. Our DFT code is version 0.2.0, and VASP is version 6.6.1, in our patched build r10. PET-MAD gives forces in two ways, as the gradient of its energy and by a quicker direct prediction, which needn't agree with it. This cell was quenched with the gradient, and the glasses in the method's own check against measurements with the direct forces. The optical permittivity is from r²SCAN in VASP.", "check_against_measurements": {"summary": "This method failed its check, against 20 barriers for holes by photoemission on MoS₂ and WS₂ of one or more layers. A change of insulator was 1.31 eV off (root mean square), where 0.5 was allowed and predicting no change gives 1.28. The values were 1.0 eV off, and the worst, one each of TiO₂ and ZnO, 2.5 eV. Three changes of channel on silica were 0.95 eV off, against 0.57. Six conduction edges by internal photoemission were from 0.4 eV too low to 1.4 eV too high. These figures are from before hydrogen was tethered to the anions in the melt. The channel's gap, which the barrier for electrons subtracts, is unchecked, as are the density, the permittivity and the bonds.", "properties": {}}, "caveats": ["By our own rule, a cell is partly crystallised if its cations' strongest Bragg peak is over half a perfect crystal's. Glassy ones have 0.15 to 0.4 of it, and some lie between.", "The hybrid's gaps of these glasses can miss those of real films by about 2 eV either way. Silica's is 9.9 eV against a measured 8.9 (Afanas'ev and Stesmans, 2000)."], "quench_ps": 13.8, "partly_crystallised": false, "density_g_cm3": 3.2, "optical_permittivity_zz": 3.06, "gap_ev": {"r2scan": 4.898, "hse06": 5.707, "dielectric_dependent_pbe0": 7.224, "dielectric_dependent_pbe0_with_vibrations": 7.038}, "cations": {"Al": {"anions_around": 4.45, "median_bond_angstrom": 1.806}, "Sc": {"anions_around": 6.3, "median_bond_angstrom": 2.123}}, "largest_force_left_ev_angstrom": 0.046, "structure_from_learned_potential": {"lattice_angstrom": [[11.218, 0.0, 0.0], [0.0, 11.218, 0.0], [0.0, 0.0, 11.218]], "sites_fractional": [["Al", 0.7478, 0.7912, 0.6915], ["O", 0.9242, 0.9133, 0.3784], ["O", 0.9496, 0.6219, 0.8308], ["O", 0.6341, 0.9572, 0.2143], ["Al", 0.8953, 0.2167, 0.1019], ["Al", 0.2968, 0.5505, 0.5509], ["O", 0.6546, 0.595, 0.4823], ["Sc", 0.741, 0.2124, 0.5406], ["Al", 0.5124, 0.3612, 0.537], ["Al", 0.0391, 0.112, 0.5675], ["Al", 0.4647, 0.9647, 0.2493], ["O", 0.0085, 0.4206, 0.7308], ["O", 0.0032, 0.4311, 0.0174], ["O", 0.8884, 0.0963, 0.5546], ["O", 0.2868, 0.4186, 0.0808], ["Al", 0.3536, 0.807, 0.4102], ["Al", 0.2668, 0.7951, 0.1298], ["O", 0.7606, 0.5533, 0.0458], ["Al", 0.7164, 0.0779, 0.2759], ["Al", 0.4814, 0.5084, 0.7634], ["O", 0.2904, 0.0941, 0.5174], ["Al", 0.9868, 0.7944, 0.0707], ["O", 0.6324, 0.1959, 0.2187], ["O", 0.8617, 0.1196, 0.2292], ["O", 0.197, 0.5796, 0.9181], ["O", 0.8855, 0.3082, 0.3862], ["O", 0.7786, 0.417, 0.8584], ["Sc", 0.5234, 0.7429, 0.9395], ["O", 0.9993, 0.1307, 0.0065], ["O", 0.6069, 0.7286, 0.1017], ["Sc", 0.8927, 0.7131, 0.3976], ["O", 0.5731, 0.5981, 0.8528], ["O", 0.2612, 0.6635, 0.4299], ["Al", 0.3147, 0.3028, 0.8148], ["O", 0.4211, 0.8167, 0.8083], ["O", 0.5828, 0.5158, 0.2613], ["O", 0.1674, 0.2827, 0.8779], ["O", 0.1351, 0.7835, 0.7311], ["O", 0.6017, 0.4009, 0.07], ["Al", 0.0526, 0.1681, 0.8511], ["Al", 0.603, 0.5662, 0.1123], ["O", 0.4689, 0.9513, 0.4114], ["O", 0.219, 0.1397, 0.0659], ["Sc", 0.1437, 0.3176, 0.0599], ["Al", 0.1534, 0.6232, 0.3143], ["Al", 0.2947, 0.5773, 0.0505], ["Sc", 0.2544, 0.0621, 0.6949], ["Al", 0.828, 0.9677, 0.4865], ["Al", 0.0623, 0.8943, 0.3145], ["Al", 0.6405, 0.7566, 0.4687], ["O", 0.4183, 0.474, 0.4696], ["O", 0.8696, 0.889, 0.7447], ["O", 0.1279, 0.8763, 0.1039], ["O", 0.321, 0.8314, 0.5774], ["O", 0.71, 0.7798, 0.8596], ["O", 0.2326, 0.6472, 0.1786], ["Al", 0.5261, 0.5687, 0.3949], ["O", 0.4531, 0.0128, 0.0952], ["O", 0.4905, 0.7214, 0.4094], ["Al", 0.8745, 0.3495, 0.7564], ["Al", 0.8185, 0.8846, 0.9153], ["O", 0.1482, 0.5116, 0.5869], ["O", 0.8269, 0.3652, 0.1452], ["O", 0.0922, 0.9704, 0.6151], ["O", 0.9008, 0.2005, 0.8023], ["Al", 0.0428, 0.5612, 0.9377], ["Al", 0.7365, 0.5076, 0.5831], ["O", 0.0297, 0.735, 0.5294], ["Al", 0.1404, 0.37, 0.6637], ["Al", 0.5283, 0.1408, 0.7302], ["O", 0.7256, 0.7638, 0.3284], ["O", 0.7334, 0.011, 0.9346], ["O", 0.4531, 0.5607, 0.052], ["O", 0.7695, 0.221, 0.9971], ["Sc", 0.9933, 0.6007, 0.6487], ["O", 0.6895, 0.1302, 0.6929], ["Sc", 0.7666, 0.6009, 0.8619], ["O", 0.7099, 0.0587, 0.4292], ["Al", 0.4443, 0.3937, 0.0309], ["Al", 0.3566, 0.1325, 0.1274], ["O", 0.5061, 0.2066, 0.5697], ["Sc", 0.2742, 0.71, 0.813], ["Sc", 0.5926, 0.1286, 0.0413], ["O", 0.4213, 0.4032, 0.8709], ["O", 0.0893, 0.4872, 0.3404], ["Al", 0.0293, 0.8991, 0.7783], ["O", 0.1205, 0.027, 0.8262], ["Al", 0.1035, 0.0421, 0.0921], ["Al", 0.4446, 0.0693, 0.5114], ["O", 0.0962, 0.0368, 0.251], ["Al", 0.9427, 0.4566, 0.3807], ["O", 0.8362, 0.8394, 0.0957], ["Al", 0.2159, 0.0695, 0.3754], ["O", 0.365, 0.5989, 0.6921], ["O", 0.8893, 0.5414, 0.506], ["O", 0.3576, 0.8448, 0.2459], ["O", 0.8698, 0.5537, 0.2773], ["Al", 0.1526, 0.83, 0.5638], ["O", 0.9938, 0.6411, 0.0682], ["O", 0.5947, 0.7948, 0.6236], ["Al", 0.9008, 0.5173, 0.1268], ["O", 0.4651, 0.0059, 0.6577], ["O", 0.3435, 0.0963, 0.2807], ["O", 0.0884, 0.1598, 0.4268], ["O", 0.6373, 0.3457, 0.4403], ["Al", 0.9783, 0.1963, 0.3175], ["O", 0.0321, 0.2639, 0.1882], ["O", 0.5737, 0.4438, 0.6553], ["O", 0.5866, 0.18, 0.8725], ["Al", 0.7067, 0.8176, 0.1841], ["O", 0.7791, 0.6292, 0.6823], ["O", 0.9785, 0.8625, 0.929], ["Al", 0.456, 0.8489, 0.6622], ["O", 0.0431, 0.741, 0.2852], ["O", 0.3709, 0.1622, 0.7824], ["O", 0.1098, 0.2064, 0.6701], ["O", 0.3309, 0.7439, 0.997], ["Al", 0.7416, 0.3797, 0.0057], ["O", 0.7823, 0.8237, 0.5337], ["Sc", 0.6842, 0.3594, 0.2684], ["Al", 0.7474, 0.1414, 0.8468], ["O", 0.1913, 0.9018, 0.4088], ["O", 0.7941, 0.3627, 0.6248], ["O", 0.2964, 0.3657, 0.673], ["O", 0.4428, 0.2407, 0.0641]]}, "structure_after_r2scan": {"lattice_angstrom": [[10.95, -0.048, 0.157], [-0.048, 11.291, 0.116], [0.157, 0.116, 11.457]], "sites_fractional": [["Al", 0.747, 0.7883, 0.6897], ["O", 0.9247, 0.9144, 0.3817], ["O", 0.9522, 0.6167, 0.8301], ["O", 0.6324, 0.9555, 0.217], ["Al", 0.8903, 0.2129, 0.1097], ["Al", 0.3012, 0.5651, 0.5486], ["O", 0.6597, 0.5976, 0.4823], ["Sc", 0.7383, 0.2169, 0.54], ["Al", 0.506, 0.3631, 0.5413], ["Al", 0.0394, 0.1158, 0.5605], ["Al", 0.4616, 0.9677, 0.2473], ["O", 0.012, 0.4184, 0.7276], ["O", 0.0025, 0.4332, 0.0221], ["O", 0.8857, 0.0985, 0.5481], ["O", 0.287, 0.4201, 0.0819], ["Al", 0.3551, 0.8106, 0.4104], ["Al", 0.267, 0.7949, 0.1302], ["O", 0.761, 0.5508, 0.0445], ["Al", 0.7076, 0.0758, 0.2823], ["Al", 0.4771, 0.5086, 0.7603], ["O", 0.2966, 0.0973, 0.5107], ["Al", 0.9851, 0.7974, 0.0594], ["O", 0.6223, 0.191, 0.2231], ["O", 0.8577, 0.1208, 0.2396], ["O", 0.2002, 0.5797, 0.9215], ["O", 0.886, 0.3089, 0.3929], ["O", 0.7782, 0.413, 0.8621], ["Sc", 0.5231, 0.7366, 0.939], ["O", 0.9925, 0.121, 0.016], ["O", 0.6066, 0.728, 0.1032], ["Sc", 0.8938, 0.7127, 0.4023], ["O", 0.5708, 0.5967, 0.8458], ["O", 0.2648, 0.6666, 0.4262], ["Al", 0.315, 0.2998, 0.8168], ["O", 0.4232, 0.8157, 0.8091], ["O", 0.5801, 0.5187, 0.2621], ["O", 0.1627, 0.2778, 0.8797], ["O", 0.1377, 0.7911, 0.7321], ["O", 0.5995, 0.3998, 0.0779], ["Al", 0.0464, 0.1629, 0.8676], ["Al", 0.6023, 0.5671, 0.115], ["O", 0.4649, 0.9522, 0.4078], ["O", 0.2172, 0.1398, 0.0637], ["Sc", 0.1438, 0.3182, 0.0594], ["Al", 0.1595, 0.621, 0.317], ["Al", 0.2952, 0.5794, 0.0515], ["Sc", 0.2495, 0.0776, 0.6863], ["Al", 0.8248, 0.9693, 0.4864], ["Al", 0.0673, 0.8908, 0.3243], ["Al", 0.6416, 0.7578, 0.4703], ["O", 0.4189, 0.4796, 0.4732], ["O", 0.8649, 0.8915, 0.7405], ["O", 0.1269, 0.875, 0.0935], ["O", 0.3238, 0.826, 0.5766], ["O", 0.7084, 0.7753, 0.8588], ["O", 0.2351, 0.6456, 0.1794], ["Al", 0.5311, 0.572, 0.3957], ["O", 0.4535, 0.0126, 0.0935], ["O", 0.4937, 0.7234, 0.4104], ["Al", 0.8742, 0.3484, 0.7563], ["Al", 0.8147, 0.8831, 0.9088], ["O", 0.1538, 0.5136, 0.584], ["O", 0.8232, 0.3627, 0.1499], ["O", 0.0913, 0.9755, 0.6143], ["O", 0.9012, 0.2005, 0.8064], ["Al", 0.0422, 0.563, 0.9403], ["Al", 0.7334, 0.5072, 0.5856], ["O", 0.0305, 0.7374, 0.5374], ["Al", 0.1464, 0.3718, 0.6555], ["Al", 0.529, 0.1377, 0.7299], ["O", 0.7291, 0.7668, 0.3291], ["O", 0.7321, 0.0098, 0.9314], ["O", 0.4571, 0.5616, 0.0444], ["O", 0.7679, 0.2195, 0.0038], ["Sc", 0.9937, 0.5975, 0.6482], ["O", 0.6929, 0.1279, 0.6927], ["Sc", 0.7652, 0.5961, 0.8601], ["O", 0.6998, 0.0575, 0.4341], ["Al", 0.4447, 0.394, 0.0265], ["Al", 0.3565, 0.1322, 0.1234], ["O", 0.5117, 0.2068, 0.572], ["Sc", 0.2732, 0.7123, 0.8146], ["Sc", 0.5944, 0.1276, 0.0376], ["O", 0.4201, 0.4025, 0.8707], ["O", 0.0942, 0.4846, 0.3434], ["Al", 0.0278, 0.9044, 0.7717], ["O", 0.1146, 0.0334, 0.8188], ["Al", 0.1037, 0.0382, 0.0989], ["Al", 0.4541, 0.0681, 0.5095], ["O", 0.1091, 0.0241, 0.251], ["Al", 0.9426, 0.4574, 0.3825], ["O", 0.8347, 0.8418, 0.0927], ["Al", 0.2217, 0.0678, 0.3736], ["O", 0.363, 0.6024, 0.6919], ["O", 0.8915, 0.5406, 0.5063], ["O", 0.3543, 0.8454, 0.2458], ["O", 0.8711, 0.5514, 0.2782], ["Al", 0.1541, 0.8346, 0.5687], ["O", 0.9931, 0.6444, 0.0667], ["O", 0.5931, 0.791, 0.6239], ["Al", 0.8996, 0.5181, 0.1303], ["O", 0.4661, 0.0053, 0.6546], ["O", 0.3481, 0.098, 0.2745], ["O", 0.0896, 0.1552, 0.4179], ["O", 0.6336, 0.3497, 0.4398], ["Al", 0.9751, 0.2009, 0.3208], ["O", 0.0315, 0.2593, 0.1877], ["O", 0.573, 0.4463, 0.6527], ["O", 0.5869, 0.1783, 0.8698], ["Al", 0.7051, 0.8169, 0.1857], ["O", 0.7811, 0.6268, 0.6827], ["O", 0.9761, 0.8595, 0.9187], ["Al", 0.454, 0.8491, 0.6637], ["O", 0.0506, 0.7398, 0.2961], ["O", 0.3704, 0.1604, 0.7824], ["O", 0.1165, 0.2135, 0.6495], ["O", 0.3316, 0.744, 0.9987], ["Al", 0.7437, 0.3784, 0.0103], ["O", 0.7839, 0.8225, 0.5336], ["Sc", 0.6707, 0.3559, 0.2663], ["Al", 0.7469, 0.1386, 0.8427], ["O", 0.1958, 0.9033, 0.4164], ["O", 0.7923, 0.3621, 0.6284], ["O", 0.3046, 0.3636, 0.6767], ["O", 0.4429, 0.2401, 0.0553]]}, "run_times": ["r²SCAN and HSE06 on the channel in our DFT code, 2 runs (3 to 12 atoms): 24 to 45 s each on 16 vCPUs (AMD EPYC, Intel Xeon).", "melt and quench of the film with PET-MAD, 16 runs (152 atoms): 2,308 to 3,425 s each on 4 vCPUs (AMD EPYC).", "relaxation of the sheet on the film with PET-MAD and D3, 16 runs (188 atoms): 581 to 938 s each on 4 vCPUs (AMD EPYC).", "r²SCAN+rVV10 relaxation of the stack in our DFT code, 16 runs (188 atoms): 78 to 265 s each on 16 vCPUs (AMD EPYC, Intel Xeon).", "melt, quench and vibrations of the glass with PET-MAD, on its energy's gradient, 6 runs (125 atoms): 2,497 to 2,616 s each on 4 vCPUs (Intel Xeon).", "r²SCAN relaxation of the glass in our DFT code, 6 runs (125 atoms): 159 to 371 s each on 16 vCPUs (Intel Xeon).", "levels of the glass in our DFT code, once with HSE06 and twice with dielectric-dependent PBE0, 6 runs (125 atoms): 276 to 1,041 s each on 16 vCPUs (Intel Xeon)."]}